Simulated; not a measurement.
{"formula": "Mg2Ga3", "space_group": "P4/mbm", "property": "orbital make-up of the electronic states", "method": {"name": "r²SCAN, with Löwdin's projections of the states", "program": "our DFT code", "known_error": "In our tests on 61 crystals, our DFT code and VASP agreed within 0.05 eV on a centre and 1 point on a share nine times in ten, but another choice of orbitals often changes a share by 10 to 60% of itself, and typically moves a centre by 0.1 eV, or by 0.3 for an early metal's d and 0.7 for a metal's p."}, "notes": ["Our DFT code projects the states on free atoms' orbitals, made orthogonal by Löwdin's method, and our own script averages over energy, so counts and shares are approximate.", "A shell's centre is the mean energy of the middle 80% of its filled states, over all its element's atoms, and its marks are the means around their 10% and 90% points. Its count includes its share of the bonds, so a formally empty shell has one too.", "Energies are from the Fermi level, and states are counted down to −17 eV. A shell may have gaps between its marks, so its centre is a mean and needn't be a level. Weight in a distant band can pull a mark far out, and the centre too.", "Densities of states are of both spins, and are converged to about 5%, except beside narrow peaks and in dips. Those at the Fermi level are averaged over about 0.1 eV, so beside a steep edge they take in its tail.", "The rest of the states lies in shells that aren't named, such as most elements' outer s, or in no orbital, as between the atoms. Most metals' empty p shells aren't projected on, so their neighbours' counts and shares take in part of that weight."], "structure": {"cell": {"a": 6.686, "c": 4.24}, "sites": [["Mg", "4g", 0.1706, 0.6706, 0], ["Ga", "2b", 0, 0, 0.5], ["Ga", "4h", 0.3656, 0.8656, 0.5]], "relaxed_in": "r²SCAN", "starting_structure": "a calculated one from the Alexandria database"}, "values": {"filled_shells": {"Ga 4s": {"electrons_per_atom": 1.2, "centre_eV": -6.57, "lower_mark_eV": -9.9, "upper_mark_eV": -1.7}, "Ga 4p": {"electrons_per_atom": 2.7, "centre_eV": -3.47, "lower_mark_eV": -8.0, "upper_mark_eV": -0.7}}, "states_at_the_fermi_level_per_eV_per_atom": 0.33, "mean_states_per_eV_per_atom_in_ranges_from_the_fermi_level": {"−1.5 to 0 eV": 0.31, "−0.3 to 0 eV": 0.36, "0 to 0.3 eV": 0.34, "0 to 1.5 eV": 0.34}, "shares_at_the_fermi_level_percent": {"Ga 4p": 69, "Ga 4s": 14, "the rest": 16}, "states_at_the_fermi_level_per_eV_per_atom_of_its_element": {"Ga 4s": 0.08, "Ga 4p": 0.38}}, "ground_state": {"method": "r²SCAN", "program": "our DFT code", "energy_above_hull_meV_per_atom": 59, "magnetic_order": "none"}, "notes_on_the_results": {"notes": ["Within 1.5 eV of the Fermi level the density of states, per eV and atom and averaged over about 0.1 eV, is highest (0.37) at +1.00 eV. Within 1.5 eV of the Fermi level it is lowest (0.27) at −1.05 eV."]}, "run_times": {"this_property": ["Our DFT code, r²SCAN single point with density of states (10 atoms, 324 k-points, 1,600-point k-mesh for the density of states): 14 s on 16 vCPUs (AMD EPYC)."]}}